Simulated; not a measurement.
{"formula": "RhSbS", "space_group": "Pca2_1", "property": "orbital make-up of the electronic states", "method": {"name": "r²SCAN, with Löwdin's projections of the states", "program": "our DFT code", "known_error": "In our tests on 61 crystals, our DFT code and VASP agreed within 0.05 eV on a centre and 1 point on a share nine times in ten, but another choice of orbitals often changes a share by 10 to 60% of itself, and typically moves a centre by 0.1 eV, or by 0.3 for an early metal's d and 0.7 for a metal's p."}, "notes": ["Our DFT code projects the states on free atoms' orbitals, made orthogonal by Löwdin's method, and our own script averages over energy, so counts and shares are approximate.", "A shell's centre is the mean energy of the middle 80% of its filled states, over all its element's atoms, and its marks are the means around their 10% and 90% points. Its count includes its share of the bonds, so a formally empty shell has one too.", "Energies are from the valence-band top, and states are counted down to −12 eV, or −17 for Sb 5s, Sb 5p and S 3p. A shell may have gaps between its marks, so its centre is a mean and needn't be a level. Weight in a distant band can pull a mark far out, and the centre too.", "The shares of the highest filled and the lowest empty state are means over any states that are degenerate with them. Those within 0.3 eV can differ, since a flatter band nearby can outweigh that state.", "The rest of the states lies in shells that aren't named, such as most elements' outer s, or in no orbital, as between the atoms. Most metals' empty p shells aren't projected on, so their neighbours' counts and shares take in part of that weight.", "These states are calculated without spin–orbit coupling, which would split Sb 5p."], "caution": "The crystal's structure or ground state is in some doubt; see the notes after the results.", "structure": {"cell": {"a": 6.078, "b": 6.065, "c": 6.073}, "sites": [["Rh", "4a", 0.0073, 0.2353, 0], ["Sb", "4a", 0.1169, 0.6349, 0.1149], ["S", "4a", 0.1198, 0.1276, 0.3791]], "relaxed_in": "r²SCAN", "starting_structure": "a calculated one from the Alexandria database"}, "values": {"filled_shells": {"Rh 4d": {"electrons_per_atom": 8.2, "centre_eV": -2.33, "lower_mark_eV": -4.9, "upper_mark_eV": -1.0}, "Sb 5s": {"electrons_per_atom": 1.6, "centre_eV": -9.09, "lower_mark_eV": -11.7, "upper_mark_eV": -4.5}, "Sb 5p": {"electrons_per_atom": 3.0, "centre_eV": -3.32, "lower_mark_eV": null, "upper_mark_eV": -0.7}, "S 3p": {"electrons_per_atom": 4.5, "centre_eV": -3.74, "lower_mark_eV": -6.2, "upper_mark_eV": -0.8}}, "shares_within_0.3_eV_of_the_valence_band_top_percent": {"S 3p": 37, "Sb 5p": 30, "Rh 4d": 27, "Sb 5s": 1, "the rest": 5}, "shares_within_0.3_eV_of_the_conduction_band_bottom_percent": {"Rh 4d": 50, "S 3p": 18, "Sb 5p": 13, "Sb 5s": 11, "the rest": 9}, "shares_of_the_highest_filled_state_percent": {"S 3p": 41, "Sb 5p": 32, "Rh 4d": 21, "the rest": 5}, "shares_of_the_lowest_empty_state_percent": {"Rh 4d": 42, "S 3p": 31, "Sb 5s": 13, "Sb 5p": 7, "the rest": 7}}, "ground_state": {"method": "r²SCAN", "program": "our DFT code", "energy_above_hull_meV_per_atom": 0, "magnetic_order": "none"}, "notes_on_the_results": {"notes": ["Part of Sb 5p lies far down, among the s bands, which pull its lower mark down to −7.7 eV, so that isn't given as a value.", "The remaining notes are on the crystal's structure and ground state.", "Without spin–orbit coupling, a narrow gap in r²SCAN of a compound of Sb, Te, Hg or Tl can be too wide as well as too narrow."]}, "run_times": {"this_property": ["Our DFT code, r²SCAN single point with density of states (12 atoms, 4×4×4 k-mesh, 9×9×9 k-mesh for the density of states): 34 s on 16 vCPUs (AMD EPYC)."]}}